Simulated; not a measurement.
{"formula": "SrNi2(PO4)2·2H2O", "space_group": "C2/m", "property": "band gap", "method": {"name": "HSE06, without phonons or spin–orbit coupling", "program": "dft", "known_error": "In our tests on 44 magnetic insulators of 3d metals, HSE06 missed the measured gap, mostly an edge of absorption, by 0.7 eV on average, and was usually too wide."}, "notes": ["Whether the gap is direct is judged in the zone of the magnetic cell, which is twice as large as the crystal's primitive cell and folds its bands.", "Excitations within a partly filled d shell can absorb light far below this gap.", "The remaining notes are on the crystal's structure and ground state.", "r²SCAN+U can choose the wrong magnetic order, or give one to a crystal that really has none."], "values": {"band_gap_eV": 5.56, "gap_type": "direct", "least_direct_gap_eV": 5.56, "sizes_of_the_largest_moments_within_atomic_spheres_μB": {"Ni": 1.73}}, "structure": {"cell": {"a": 8.923, "b": 6.009, "c": 7.401, "beta": 114.22}, "sites": [["Sr", "2a", 0, 0, 0], ["Ni", "4f", 0.25, 0.25, 0.5], ["H", "4i", 0.0753, 0, 0.6351], ["H", "4i", 0.2544, 0, 0.7907], ["P", "4i", 0.4127, 0, 0.2227], ["O", "4i", 0.1852, 0, 0.6393], ["O", "4i", 0.2969, 0, 0.0036], ["O", "4i", 0.2978, 0, 0.3367], ["O", "8j", 0.0203, 0.2879, 0.2747]], "relaxed_in": "r²SCAN+U (U = 2.4 eV on Ni)", "starting_structure": "a measured one from the Crystallography Open Database"}, "ground_state": {"method": "r²SCAN+U", "program": "dft", "energy_above_hull_meV_per_atom": 0, "band_gap_eV": 4.25, "magnetic_order": "antiferromagnetic"}, "run_times": {"this_property": ["HSE06 single point with band energies (38 atoms, 20 k-points, bands at 7 k-points, spin-polarised): 62 s on 16 vCPUs (AMD EPYC)."]}}